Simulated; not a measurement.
{"formula": "Sc4SeS5", "space_group": "C2/m", "property": "band gap", "method": {"name": "HSE06, without phonons or spin–orbit coupling, but for the values that name the coupling", "program": "dft"}, "notes": ["Coordinates of k are in the reciprocal axes of the conventional cell."], "structure": {"cell": {"a": 16.132, "b": 3.732, "c": 7.65, "beta": 105.49}, "sites": [["Sc", "4i", 0.1809, 0, 0.1175], ["Sc", "4i", 0.495, 0, 0.7297], ["Se", "2a", 0, 0, 0], ["S", "2c", 0, 0, 0.5], ["S", "4i", 0.3386, 0, 0.1343], ["S", "4i", 0.3379, 0, 0.674]], "relaxed_in": "r²SCAN", "starting_structure": "a calculated one from the Alexandria database"}, "values": {"band_gap_eV": 0.99, "gap_type": "direct", "valence_top_at": "Γ", "conduction_bottom_at": "Γ", "least_direct_gap_eV": 0.99, "band_gap_with_spin_orbit_eV": 0.96}, "ground_state": {"method": "r²SCAN", "program": "dft", "energy_above_hull_meV_per_atom": 95, "band_gap_eV": 0.44, "magnetic_order": "none"}, "notes_on_the_results": {"notes": ["The conduction bands are as low at the zone-boundary point k = (1, 0, 0), to within 0.01 eV.", "The gap with spin–orbit coupling is HSE06's, less the 0.03 eV that the coupling takes from the gap in r²SCAN on this structure."], "on_the_method": {"known_error": "In our tests on 27 semiconductors to which it gave under 1 eV, HSE06 missed the measured gap by 0.2 eV on average."}}, "run_times": {"this_property": ["HSE06 single point with band energies (10 atoms, 80 k-points, bands at 3 k-points): 28 s on 16 vCPUs (AMD EPYC).", "r²SCAN+SOC single point with band energies (10 atoms, 80 k-points, with a search for the band edges over many further k-points): 15 s on 16 vCPUs (AMD EPYC).", "Together these used 11 vCPU-minutes.", "Of these, the runs added for a study of the band edges with spin–orbit coupling (methods run: r²SCAN+SOC) used 4.0 vCPU-minutes.", "A calculation may also rest on runs that weren't added for it."]}}